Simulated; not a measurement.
{"formula": "Sr2MgGe2O7", "space_group": "P-42_1m", "property": "point defect", "of": {"defect": "Mn on Mg's site"}, "method": {"name": "r²SCAN supercell at one k-point, searched from several starting structures in PBEsol, corrected for its size, and set against HSE06's band edges", "program": "VASP 6.6.1, with our DFT code for the band edges and the permittivity, and pydefect 0.10.1 for the correction", "known_error": "Twenty-nine levels of Ti to Cu, nearly all in tetrahedral semiconductors, were 0.2 eV from measured ones on average, but both in gaps of over 3.5 eV were 0.8 too high; formation energies were 0.5 eV off for Schottky and Frenkel pairs, nearly all in halides, and a like calculation of neutral oxygen vacancies was 0.8 eV off."}, "notes": ["Charges from +5 to −3 were calculated, in a supercell of 48 atoms whose images lie 9.8 Å apart. There, at one mean-value k-point, away from Γ, VASP relaxed 51 defect structures with PBEsol, and then, with r²SCAN, the best at each charge that the defect held. A relaxation stops, often at its first step in the second functional, once it is predicted to gain under 4 meV more in the first or 8 meV in the second, and that gain is counted. One that runs out of steps may have up to 50 meV left. The size correction (after Kumagai and Oba) uses a static permittivity of 7.1 to 9.6 by axis.", "Only the nearest neighbours are listed, so longer bonds may be left out.", "The remaining notes are on the crystal's structure and ground state.", "The gap in r²SCAN is typically 20 to 30% too narrow, by our tests."], "caution": "Some of these results are doubtful; see the notes after them.", "values": {"stable_charges": null, "transition_levels": null, "formation_energy_with_fermi_level_at_valence_band_top_eV": null, "formation_energy_with_fermi_level_in_mid_gap_eV": null}, "structure": {"cell": {"a": 8.175, "c": 5.318}, "sites": [["Sr", "4e", 0.1652, 0.6652, 0.4917], ["Mg", "2a", 0, 0, 0], ["Ge", "4e", 0.3572, 0.8572, 0.0505], ["O", "2c", 0, 0.5, 0.817], ["O", "4e", 0.3615, 0.8615, 0.7261], ["O", "8f", 0.0816, 0.1783, 0.7949]], "relaxed_in": "r²SCAN", "starting_structure": "a calculated one from the Materials Project"}, "ground_state": {"method": "r²SCAN", "program": "our DFT code", "energy_above_hull_meV_per_atom": 0, "magnetic_order": "none"}, "notes_on_the_results": {"notes": ["The band edges are HSE06's, by our DFT code, 5.5 eV apart. Aligned by the mean electrostatic potential, HSE06's valence-band top lies 0.80 eV below r²SCAN's, and its conduction-band bottom 0.30 eV above r²SCAN's, whose gap is 4.39 eV with the supercell's settings. Unless it is said below, a deep level stays put while those edges move, so its depth changes by that edge's shift.", "The defect's levels aren't settled, since at a charge of +5 the whole cell rearranged. Started from the same rearrangement, the perfect supercell gains nothing that matters in PBEsol, so the rearrangement is the defect's own, and reaches too far for this cell.", "The study goes on without counting those runs of the defect, so none of the numbers below is settled. As the Fermi level rises through the gap, the defect's charge goes from +3 to +2, then +1, then 0. (+3/+2) lies 0.54 eV above the valence-band top and 4.95 eV below the conduction-band bottom. (+2/+1) lies 1.26 eV above the valence-band top and 4.23 eV below the conduction-band bottom. (+1/0) lies 3.21 eV above the valence-band top and 2.28 eV below the conduction-band bottom.", "At a charge of +3, with two unpaired electrons and 90% of the atoms' spin on one Mn, it has 4 O at 1.70 Å, where Mg had 4 O at 1.94 Å. At a charge of +2, with three unpaired electrons and 92% of the atoms' spin on one Mn, it has 4 O at 1.77 Å, where Mg had 4 O at 1.94 Å. At a charge of +1, with four unpaired electrons and 95% of the atoms' spin on one Mn, it has 4 O at 1.85 Å, where Mg had 4 O at 1.94 Å, and 4 O atoms have moved 0.7 Å off their sites. At a charge of 0, with five unpaired electrons and 95% of the atoms' spin on one Mn, it has 4 O at 2.00 Å, where Mg had 4 O at 1.94 Å.", "Formation energy, not settled: −0.46 eV with the Fermi level in mid-gap (−5.00 eV at the valence-band top and 0.01 eV at the conduction-band bottom), under the conditions of growth that favour the defect most, with chemical potentials, counted from the elements at 0 K, of −0.86 eV for Mn and −3.13 eV for Mg, in equilibrium with elemental Ge, solid SrGeO₃ from the Materials Project, solid Mn₃O₄ and solid Sr₂GeO₄ from the Materials Project. Where the energy is below zero, the defect would form until it had moved the Fermi level.", "At a charge of 0 the defect can capture a hole from the valence-band top, which frees 3.21 eV. Its luminescence isn't settled, since its levels aren't, so these numbers are only for information. The atoms then move, by 8.1 amu^½ Å in mass-weighted distance, and give 1.72 eV to phonons, so the emission peaks at 1.49 eV. Of that relaxation, 0.49 eV is the correction for the cell's size, mostly for the ions' polarisation beyond it. The motion and its forces are only those within the cell. By the forces that set off that motion, the phonons' mean energy is 54 meV, and so the Huang–Rhys factor is 32. That makes the band 0.72 eV wide at half its height in the cold, and 0.81 eV at 300 K. The two states' parabolas cross 0.32 eV up, which is the classical barrier to capture without light. Any error in HSE06's gap passes into these energies.", "At a charge of +5 at least one starting structure didn't settle, or rearranged the whole cell, and is left out. Where Mn has a partly filled d or f shell, its levels are less sure, since r²SCAN misplaces such a shell.", "These further numbers aren't settled. Another state at a charge of +5 isn't counted, since the whole cell rearranged. If it is counted, then by r²SCAN's own states, at +5, +4, +3, +2, +1, 0, −1, −2 and −3, the uncounted state at a charge of +5 misses being stable by 0.18 eV."]}, "run_times": {"this_property": ["Our DFT code, r²SCAN single point (24 atoms, 24 k-points): 16 s on 4 vCPUs (AMD EPYC).", "Our DFT code, HSE06 single point with band energies (24 atoms, 16 k-points, bands at 2 k-points): 69 s on 16 vCPUs (AMD EPYC).", "Our DFT code, r²SCAN single point with band energies (24 atoms, 54 k-points, bands at 4 k-points): 33 s on 4 vCPUs (AMD EPYC).", "Our DFT code, r²SCAN DFPT Γ-point phonons, permittivity and Born charges with their ground state (24 atoms, 24 k-points, further k-points of its own for the field's response): 78 s on 16 vCPUs (AMD EPYC).", "pydefect, finite-size charge corrections, 61 runs: 2 to 4 s each on 4 vCPUs (AMD EPYC), summing to 2.5 min.", "Its runs, timed or not, include those on the perfect crystal, and any on an element, but not those behind its hull of competing phases."]}}